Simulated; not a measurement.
{"formula": "Ra2TeSe2", "space_group": "I4/mmm", "property": "refractive index and optical absorption", "method": {"name": "r²SCAN+rVV10 by independent particles, moved to HSE06's gap, without excitons, local fields, phonons or spin–orbit coupling", "program": "dft", "known_error": "In our tests on 54 crystals with direct gaps over 1.2 eV, it missed the refractive index measured below the gap by 3% on average, while Abbe numbers were about a quarter too high, and absorption near the edge was often only half the measured."}, "notes": ["Local fields, which are strong in a molecule or a molecular ion, would lower the index most along its bonds, and can halve the birefringence. If p, d or f levels of Te form a band edge, spin–orbit coupling mixes them, which can brighten a weak or forbidden transition, though not one that parity forbids, and can shrink the spread between polarisations.", "The onsets share the error of HSE06's gap. In our tests on 150 semiconductors to which it gave 1 to 4 eV, HSE06 missed the measured gap by 0.3 eV on average, and was up to about 1 eV too narrow in ionic ones.", "Coordinates of k are in the reciprocal axes of the conventional cell.", "The remaining notes are on the crystal's structure and ground state.", "Nearly all the compounds of Ra from which the hull is built are copies of like elements' compounds, so a missing competing phase is likelier than usual.", "The gap in r²SCAN+rVV10 is typically 20 to 30% too narrow, by our tests.", "With spin–orbit coupling a gap in r²SCAN+rVV10 is usually too narrow, so it needn't be nearer the real one than the gap without."], "caution": "Some of these results are doubtful; see the notes after them.", "values": {"refractive_index_at_long_wavelengths": 2.59, "electronic_permittivity": 6.72, "refractive_index_at_589_nm": 2.91, "refractive_index_at_589_nm_by_polarisation": {"across c": 2.41, "along c": 3.72}, "birefringence_at_long_wavelengths": 0.849, "birefringence_at_589_nm": 1.313, "abbe_number": null, "onset_of_direct_absorption_at_1_per_μm_eV": 2.58, "onset_above_band_gap_eV": 0.53, "onset_of_direct_absorption_at_10_per_μm_eV": 2.76, "direct_absorption_at_589_nm_per_μm": 0, "efficiency_of_an_ideal_solar_cell_0.5_μm_thick_by_direct_absorption_percent": 8.4}, "structure": {"cell": {"a": 4.655, "c": 16.801}, "sites": [["Ra", "4e", 0, 0, 0.3683], ["Te", "2a", 0, 0, 0], ["Se", "4e", 0, 0, 0.1701]], "relaxed_in": "r²SCAN+rVV10", "starting_structure": "a guess, made by putting other elements into another crystal's structure, with its cell estimated from like compounds, by learned potentials and a fit to DFT's volumes"}, "ground_state": {"method": "r²SCAN+rVV10", "program": "dft", "energy_above_hull_meV_per_atom": 3, "magnetic_order": "none"}, "notes_on_the_results": {"notes": ["Every transition is moved up by 0.44 eV, which makes the least direct gap 2.56 eV, as in HSE06. The band gap in HSE06 is 2.05 eV, and without phonons nothing is absorbed between the two.", "The transition across r²SCAN+rVV10's least direct gap, at a point near k = (0, 0, 0.83), is weak: its Kane energy 2|p|²/m is 0.04 eV, as a mean over polarisations (0.06 across c and 0.00 along c). That is summed over the 2 transitions within about 0.03 eV of the lowest. The first transition at that point whose mean Kane energy is 1 eV or more lies 0.26 eV higher.", "Some polarisation reaches 1 per μm at 2.56 eV, and at 2.71 eV all of them do, a spread of 0.15 eV. By axis, it is first reached at 2.71 eV across c and 2.56 eV along c.", "Up to 10 eV, the mean ε₂, smoothed by 0.1 eV, has peaks of 15 at 3.6 eV and 7.4 at 5.4 eV.", "The mean index rises by 0.4647 from 656 to 486 nm, for an Abbe number of 4.1, which doesn't count, since the crystal absorbs at or near those wavelengths.", "Sunlight (AM1.5G) offers 13.5 mA/cm² above the band gap of 2.05 eV, of which a film 500 nm thick on a mirror, with no reflection at its front, absorbs 5.3 by direct transitions. With only the radiative loss of a perfect absorber with that gap, a film's efficiency would be 8.4%. With so indirect a gap a real film also absorbs with a phonon's help, as silicon does, and could be far more efficient.", "Spin–orbit coupling, which is left out, narrows the least direct gap by 0.19 eV, and may move the onsets by as much."]}, "run_times": {"this_property": ["HSE06 single point with band energies (5 atoms, 75 k-points, bands at 5 k-points): 19 s on 16 vCPUs (Intel Xeon).", "r²SCAN+rVV10 single point with independent-particle optics, 2 runs (5 atoms, 100 k-points): 29 s (1 k-point for the optics, 22 empty bands) and 5.4 min (42 empty bands, k·p interpolation between the k-points) on 4 vCPUs (Intel Xeon).", "Together these used 29 vCPU-minutes."]}}